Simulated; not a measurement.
{"formula": "Ba3IrCl2", "space_group": "C2/m", "property": "Mössbauer parameters", "of": {"nucleus": "193Ir"}, "method": {"name": "r²SCAN+rVV10", "program": "dft", "known_error": "These runs use's own PAW data, which differ from the ground state's."}, "notes": ["Spin–orbit coupling is left out, which can move the gradients at and beside Ir. In our tests it moved some heavy elements' by next to nothing, and Bi's in Bi₂Se₃ by over half."], "structure": {"cell": {"a": 7.759, "b": 13.4, "c": 8.033, "beta": 108.7}, "sites": [["Ba", "4i", 0.2824, 0, 0.7772], ["Ba", "8j", 0.2467, 0.3212, 0.7736], ["Ir", "4g", 0, 0.3321, 0], ["Cl", "2a", 0, 0, 0], ["Cl", "2d", 0, 0.5, 0.5], ["Cl", "4h", 0, 0.1575, 0.5]], "relaxed_in": "r²SCAN+rVV10", "starting_structure": "a calculated one from the Alexandria database"}, "values": {"sites": {"Ir": {"isomer_shift_mm_per_s": 3.17, "quadrupole_splitting_mm_per_s": -2.7, "Vzz_1e21_V_per_m2": -17.5, "asymmetry": 0.04, "Vzz_axis": "at 57° to its shortest bond (to Ba)"}}}, "ground_state": {"method": "r²SCAN+rVV10", "program": "dft", "energy_above_hull_meV_per_atom": 26, "magnetic_order": "none"}, "notes_on_the_results": {"notes": ["The parameters are for atoms at rest. Velocities are for the γ ray of 73 keV. The splitting has the sign of eQVzz, for the ground level's tabulated quadrupole moment Q of +751 mb (Stone, IAEA, INDC(NDS)-0833, 2021).", "By Löwdin's projections in the DFT code, Ir's d orbitals hold 8.35 electrons, and dxy + dx²−y² − (dxz + dyz)/2 − dz² is −0.01, with z along the axis of Vzz. These counts move charge from anions to cations, so they compare only between sites with like neighbours, and to about 0.03 electron. A positive imbalance makes Vzz more positive, but uneven p orbitals, which aren't counted, often outweigh it.", "The isomer shift is against Ir metal, from the density at the nucleus by a straight line that is fitted to the measured shifts of 7 sites. So few sites make the known error itself unsure, and five of them are complex ions, which we calculated in salts of our own choice."]}, "run_times": {"this_property": ["r²SCAN+rVV10 single point with electric field gradients (12 atoms, 512 k-points): 2.1 min on 4 vCPUs (Intel Xeon).", "r²SCAN+rVV10 single point with electric field gradients on a coarser k-mesh as a check (12 atoms, 240 k-points): 1.8 min on 4 vCPUs (Intel Xeon).", "r²SCAN+rVV10 single point (12 atoms, 240 k-points): 20 s on 16 vCPUs (AMD EPYC).", "Together these used 21 vCPU-minutes."]}}